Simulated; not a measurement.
{"formula": "CH6Br3HgP", "space_group": "P1", "property": "Bader charges", "method": {"name": "r²SCAN+rVV10, with Bader's analysis of the density", "program": "our DFT code", "known_error": "In our tests on over 100 crystals, our DFT code's and VASP's mean charges of an element differed by 0.01 e in the median, and by about 0.3 e at most, in perchlorates, where our DFT code's match a calculation with all the electrons."}, "notes": ["Sites are numbered by element in the order of the structure's list, and are given only where an element's atoms differ by 0.05 e or more.", "A Bader charge is not an oxidation state: in a salt it's usually smaller, and in an alloy it also counts how the atoms share the space.", "Our own script averages the atoms' charges, and gives any maximum of the density on a bond between two like atoms of a non-metal or metalloid to those atoms.", "The values leave out spin–orbit coupling.", "The remaining notes are on the crystal's structure and ground state.", "The gap in r²SCAN+rVV10 is typically 20 to 30% too narrow, by our tests."], "caution": "The crystal's structure or ground state is in some doubt; see the notes after the results.", "structure": {"cell": {"a": 7.091, "b": 8.102, "c": 15.152, "alpha": 90.44, "beta": 75.6, "gamma": 85.02}, "sites": [["Hg", "1a", 0, 0, 0], ["Hg", "1a", 0.3702, 0.3431, 0.5638], ["Hg", "1a", 0.4866, 0.8431, 0.0631], ["Hg", "1a", 0.8708, 0.5127, 0.5081], ["C", "1a", 0.4086, 0.9171, 0.4338], ["C", "1a", 0.5188, 0.4051, 0.9262], ["C", "1a", 0.8836, 0.0191, 0.7587], ["C", "1a", 0.9776, 0.4942, 0.253], ["P", "1a", 0.4958, 0.985, 0.3205], ["P", "1a", 0.4684, 0.4856, 0.8242], ["P", "1a", 0.9113, 0.935, 0.6467], ["P", "1a", 1.0133, 0.4235, 0.138], ["H", "1a", 0.1969, 0.3337, 0.1082], ["H", "1a", 0.3732, 0.7889, 0.4314], ["H", "1a", 0.2765, 0.9966, 0.4656], ["H", "1a", 0.3465, -0.0121, 0.2748], ["H", "1a", 0.2798, 0.5661, 0.8394], ["H", "1a", 0.4385, 0.2968, 0.9452], ["H", "1a", 0.5198, 0.9263, 0.4714], ["H", "1a", 0.4842, 0.355, 0.7607], ["H", "1a", 0.6544, 0.8806, 0.2704], ["H", "1a", 0.4776, 0.4991, 0.9811], ["H", "1a", 0.5549, 0.1449, 0.3213], ["H", "1a", 0.6029, 0.5968, 0.7865], ["H", "1a", 0.6756, 0.3695, 0.9134], ["H", "1a", 0.7404, 0.0884, 0.7806], ["H", "1a", 0.7645, 0.8313, 0.6444], ["H", "1a", 0.9026, 0.0601, 0.5837], ["H", "1a", 0.8282, 0.5508, 0.2776], ["H", "1a", 0.8931, 0.9176, 0.8049], ["H", "1a", 0.8711, 0.3186, 0.13], ["H", "1a", 0.9991, 0.1001, 0.7575], ["H", "1a", 1.0035, 0.5555, 0.0792], ["H", "1a", 1.0005, 0.3884, 0.2945], ["H", "1a", 1.0915, 0.8392, 0.6182], ["H", "1a", 1.081, 0.5847, 0.2563], ["Br", "1a", 0.3268, 0.4191, 0.4061], ["Br", "1a", 0.4117, 0.103, 0.666], ["Br", "1a", 0.423, 0.8957, 0.9046], ["Br", "1a", 0.4657, 0.6381, 0.6194], ["Br", "1a", 0.5048, 0.6084, 0.1719], ["Br", "1a", 0.5821, 0.139, 0.109], ["Br", "1a", 0.8186, 0.225, 0.449], ["Br", "1a", 0.9229, 0.7918, 0.4346], ["Br", "1a", 0.9109, 0.7195, 0.9455], ["Br", "1a", 0.96, 0.4472, 0.6678], ["Br", "1a", 1.0423, 0.2796, 0.9242], ["Br", "1a", 1.0624, 0.95, 0.165]], "relaxed_in": "r²SCAN+rVV10", "starting_structure": "a calculated one from the Alexandria database"}, "values": {"mean_charges_e": {"Hg": 0.69, "C": -0.79, "P": 2.7, "H": -0.19, "Br": -0.49}, "charges_of_unlike_sites_e": {"H1": -0.49, "H2": 0.12, "H3": 0.08, "H4": -0.49, "H5": -0.48, "H6": 0.11, "H7": 0.13, "H8": -0.48, "H9": -0.49, "H10": 0.09, "H11": -0.48, "H12": -0.5, "H13": 0.12, "H14": 0.09, "H15": -0.49, "H16": -0.46, "H17": 0.1, "H18": 0.11, "H19": -0.48, "H20": 0.13, "H21": -0.47, "H22": 0.11, "H23": -0.49, "H24": 0.12, "Br1": -0.46, "Br2": -0.46, "Br3": -0.46, "Br4": -0.54, "Br5": -0.47, "Br6": -0.53, "Br7": -0.48, "Br8": -0.47, "Br9": -0.48, "Br10": -0.53, "Br11": -0.48, "Br12": -0.53}, "mean_basin_volumes_Å3": {"Hg": 23.7, "C": 13.6, "P": 8.3, "H": 7.9, "Br": 38.2}}, "ground_state": {"method": "r²SCAN+rVV10", "program": "our DFT code", "energy_above_hull_meV_per_atom": 4, "magnetic_order": "none"}, "notes_on_the_results": {"notes": ["The remaining notes are on the crystal's structure and ground state.", "The crystal's relaxation moved far from the starting structure."]}, "run_times": {"this_property": ["Our DFT code, r²SCAN+rVV10 single point with Bader charges (48 atoms, 60 k-points): 85 s on 16 vCPUs (Intel Xeon)."]}}